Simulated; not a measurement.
{"formula": "Ni2InTe3", "space_group": "P-3m1", "property": "orbital make-up of the electronic states", "method": {"name": "r²SCAN+rVV10, with Löwdin's projections of the states", "program": "our DFT code", "known_error": "In our tests on 61 crystals, our DFT code and VASP agreed within 0.05 eV on a centre and 1 point on a share nine times in ten, but another choice of orbitals often changes a share by 10 to 60% of itself, and typically moves a centre by 0.1 eV, or by 0.3 for an early metal's d and 0.7 for a metal's p."}, "notes": ["Our DFT code projects the states on free atoms' orbitals, made orthogonal by Löwdin's method, and our own script averages over energy, so counts and shares are approximate.", "A shell's centre is the mean energy of the middle 80% of its filled states, over all its element's atoms, and its marks are the means around their 10% and 90% points. Its count includes its share of the bonds, so a formally empty shell has one too.", "Energies are from the Fermi level, and states are counted down to −12 eV, or −17 for In 5s, In 5p, Te 5s and Te 5p. A shell may have gaps between its marks, so its centre is a mean and needn't be a level. Weight in a distant band can pull a mark far out, and the centre too.", "Densities of states are of both spins, and are converged to about 5%, except beside narrow peaks and in dips. Those at the Fermi level are averaged over about 0.1 eV, so beside a steep edge they take in its tail.", "The rest of the states lies in shells that aren't named, such as most elements' outer s, or in no orbital, as between the atoms. Most metals' empty p shells aren't projected on, so their neighbours' counts and shares take in part of that weight.", "These states are calculated without spin–orbit coupling, which would split In 5p and Te 5p."], "structure": {"cell": {"a": 7.605, "c": 5.376}, "sites": [["Ni", "1a", 0, 0, 0], ["Ni", "3e", 0.5, 0, 0], ["In", "2d", "1/3", "2/3", 0.2942], ["Te", "6i", 0.1711, 0.8289, 0.7635]], "relaxed_in": "r²SCAN+rVV10", "starting_structure": "a calculated one from the Alexandria database"}, "values": {"filled_shells": {"Ni 3d": {"electrons_per_atom": 8.9, "centre_eV": -2.43, "lower_mark_eV": -3.9, "upper_mark_eV": -1.5}, "In 5s": {"electrons_per_atom": 1.6, "centre_eV": -4.93, "lower_mark_eV": -7.1, "upper_mark_eV": -1.1}, "In 5p": {"electrons_per_atom": 1.7, "centre_eV": null, "lower_mark_eV": null, "upper_mark_eV": -0.9}, "Te 5s": {"electrons_per_atom": 1.8, "centre_eV": -11.9, "lower_mark_eV": -13.3, "upper_mark_eV": -7.3}, "Te 5p": {"electrons_per_atom": 4.2, "centre_eV": -3.73, "lower_mark_eV": -6.3, "upper_mark_eV": -1.2}}, "states_at_the_fermi_level_per_eV_per_atom": 0.4, "mean_states_per_eV_per_atom_in_ranges_from_the_fermi_level": {"−1.5 to 0 eV": 0.48, "−0.3 to 0 eV": 0.29, "0 to 0.3 eV": 0.5, "0 to 1.5 eV": 0.53}, "shares_at_the_fermi_level_percent": {"Te 5p": 37, "Ni 3d": 36, "In 5p": 13, "In 5s": 6, "Te 5s": 4, "the rest": 5}, "states_at_the_fermi_level_per_eV_per_atom_of_its_element": {"Ni 3d": 0.43, "In 5s": 0.13, "In 5p": 0.31, "Te 5s": 0.035, "Te 5p": 0.3}}, "ground_state": {"method": "r²SCAN+rVV10", "program": "our DFT code", "energy_above_hull_meV_per_atom": 16, "magnetic_order": "none"}, "notes_on_the_results": {"notes": ["Part of In 5p lies far down, among the s bands, which pull its lower mark down to −12.5 eV, and can pull its centre too, which comes out at −4.28 eV, so neither is given as a value.", "Within 1.5 eV of the Fermi level the density of states, per eV and atom and averaged over about 0.1 eV, is highest (0.95) at the lower end of that range. Within 1.5 eV of the Fermi level it is lowest (0.21) at −0.35 eV."]}, "run_times": {"this_property": ["Our DFT code, r²SCAN+rVV10 single point with density of states (12 atoms, 252 k-points, 1,200-point k-mesh for the density of states): 32 s on 16 vCPUs (AMD EPYC)."]}}